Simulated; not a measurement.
{"formula": "CaLa2HfO6", "space_group": "R3", "property": "Raman spectrum", "method": {"name": "harmonic modes at Γ, from force constants, Born charges and Raman tensors by perturbation theory in r²SCAN, with Placzek's formula for a powder's areas at 532 nm and 300 K, off resonance", "program": "The DFT code, with our own scripts for the modes, their symmetries and their areas", "known_error": "In our tests on 40 insulators, half of 110 measured Raman lines were met within 1.4%, and nine in ten within 7%; the line of largest area was the one that is measured strongest in 8 of 10 crystals (whose spectra we took from memory), and no efficiency was set against a measured one."}, "notes": ["Strongest means of largest area. Widths aren't calculated, and a narrow line may stand taller.", "Only a few kinds of bond are examined in naming a mode's motion, so it may also stretch others.", "Polar modes are given at their transverse frequencies, with only the Raman area that is scattered within about 15 cm⁻¹ of those. Their longitudinal and oblique waves scatter at other frequencies, and are left out of the lines, the total and the shares.", "Stability away from Γ wasn't calculated.", "The values leave out spin–orbit coupling.", "The remaining notes are on the crystal's structure and ground state.", "The gap in r²SCAN is typically 20 to 30% too narrow, by our tests."], "values": {"lines_allowed_by_symmetry": 18, "strongest_line_cm-1": 212, "strongest_line_percent_of_area": 23, "strongest_line_efficiency_1e-9_per_cm_per_sr": 120, "total_efficiency_1e-9_per_cm_per_sr": 510, "lines": [{"frequency_cm-1": 106, "symmetry": "A", "area_percent_of_strongest": 3, "kinetic_energy_and_motion": "La 80%, Hf 17%"}, {"frequency_cm-1": 129, "symmetry": "E", "area_percent_of_strongest": 15, "kinetic_energy_and_motion": "La 77%, O 18%"}, {"frequency_cm-1": 145, "symmetry": "A", "area_percent_of_strongest": 28, "kinetic_energy_and_motion": "La 64%, O 20%"}, {"frequency_cm-1": 150, "symmetry": "E", "area_percent_of_strongest": 38, "kinetic_energy_and_motion": "La 43%, Hf 30%, O 25%"}, {"frequency_cm-1": 212, "symmetry": "E", "area_percent_of_strongest": 100, "kinetic_energy_and_motion": "O 78%, La 19%; turns HfO₆ groups"}, {"frequency_cm-1": 228, "symmetry": "E", "area_percent_of_strongest": 29, "kinetic_energy_and_motion": "O 71%, Hf 20%; bends HfO₆ groups"}, {"frequency_cm-1": 247, "symmetry": "A", "area_percent_of_strongest": 4, "kinetic_energy_and_motion": "O 61%, Hf 35%; bends HfO₆ groups"}, {"frequency_cm-1": 262, "symmetry": "A", "area_percent_of_strongest": 2, "kinetic_energy_and_motion": "Ca 84%"}, {"frequency_cm-1": 270, "symmetry": "E", "area_percent_of_strongest": 19, "kinetic_energy_and_motion": "Ca 68%, O 16%"}, {"frequency_cm-1": 309, "symmetry": "E", "area_percent_of_strongest": 25, "kinetic_energy_and_motion": "O 80%; bends HfO₆ groups"}, {"frequency_cm-1": 318, "symmetry": "A", "area_percent_of_strongest": 3, "kinetic_energy_and_motion": "O 97%; bends HfO₆ groups"}, {"frequency_cm-1": 335, "symmetry": "A", "area_percent_of_strongest": 42, "kinetic_energy_and_motion": "O 100%; turns HfO₆ groups"}, {"frequency_cm-1": 400, "symmetry": "E", "area_percent_of_strongest": 58, "kinetic_energy_and_motion": "O 100%; bends HfO₆ groups"}, {"frequency_cm-1": 446, "symmetry": "A", "area_percent_of_strongest": 3, "kinetic_energy_and_motion": "O 97%"}, {"frequency_cm-1": 476, "symmetry": "E", "area_percent_of_strongest": 10, "kinetic_energy_and_motion": "O 97%; stretches Hf–O antisymmetrically"}, {"frequency_cm-1": 498, "symmetry": "A", "area_percent_of_strongest": 11, "kinetic_energy_and_motion": "O 99%; bends HfO₆ groups"}, {"frequency_cm-1": 501, "symmetry": "E", "area_percent_of_strongest": 29, "kinetic_energy_and_motion": "O 99%; stretches Hf–O antisymmetrically"}, {"frequency_cm-1": 667, "symmetry": "A", "area_percent_of_strongest": 6, "kinetic_energy_and_motion": "O 100%; stretches Hf–O symmetrically"}], "optical_modes_by_where_symmetry_allows_them": {"Raman and infrared": "9A + 9E"}, "mean_electronic_permittivity": 4.16}, "structure": {"cell": {"a": 5.916, "c": 14.684}, "sites": [["Ca", "3a", 0, 0, 0], ["La", "3a", 0, 0, 0.2313], ["La", "3a", 0, 0, 0.73], ["Hf", "3a", 0, 0, 0.5034], ["O", "9b", 0.0325, 0.7429, 0.597], ["O", "9b", 0.0631, 0.3349, 0.1027]], "relaxed_in": "r²SCAN", "starting_structure": "a calculated one from the Alexandria database"}, "ground_state": {"method": "r²SCAN", "program": "dft", "energy_above_hull_meV_per_atom": 27, "magnetic_order": "none"}, "notes_on_the_results": {"notes": ["For the three strongest lines, the sites with at least 15% of the kinetic energy are: O2 (43%) and O1 (35%) in the E line at 212 cm⁻¹; O1 (58%) and O2 (42%) in the E line at 400 cm⁻¹; O2 (67%) and O1 (32%) in the A line at 335 cm⁻¹. An element's sites are numbered in the structure's order.", "The remaining notes are on the crystal's structure and ground state.", "The crystal lies 27 meV per atom above another structure of this formula, one from OQMD in space group P2_1/c."]}, "run_times": {"this_property": ["r²SCAN DFPT Γ-point phonons, permittivity and Born charges with their ground state (10 atoms, 4×4×4 k-mesh, further k-points of its own for the field's response): 23 s on 16 vCPUs (Intel Xeon).", "r²SCAN DFPT Raman tensors and χ⁽²⁾ with their ground state (10 atoms, 3×3×3 k-mesh, 5×5×5 k-mesh for the density and further k-points of its own for the field's response): 55 s on 16 vCPUs (Intel Xeon).", "Together these used 21 vCPU-minutes."]}}